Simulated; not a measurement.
{"formula": "La6Ag2Zn", "space_group": "P-3m1", "property": "orbital make-up of the electronic states", "method": {"name": "r²SCAN, with Löwdin's projections of the states", "program": "our DFT code", "known_error": "In our tests on 61 crystals, our DFT code and VASP agreed within 0.05 eV on a centre and 1 point on a share nine times in ten, but another choice of orbitals often changes a share by 10 to 60% of itself, and typically moves a centre by 0.1 eV, or by 0.3 for an early metal's d and 0.7 for a metal's p."}, "notes": ["Our DFT code projects the states on free atoms' orbitals, made orthogonal by Löwdin's method, and our own script averages over energy, so counts and shares are approximate.", "A shell's centre is the mean energy of the middle 80% of its filled states, over all its element's atoms, and its marks are the means around their 10% and 90% points. Its count includes its share of the bonds, so a formally empty shell has one too.", "In our tests against measurement (in arXiv:1505.05245 and arXiv:2007.11150), r²SCAN put the d states of Zn and Cd 1.6 to 3.2 eV too high.", "Energies are from the Fermi level, and states are counted down to −12 eV, or −17 for La 5d and Zn 3d. A shell may have gaps between its marks, so its centre is a mean and needn't be a level. Weight in a distant band can pull a mark far out, and the centre too.", "Densities of states are of both spins, and are converged to about 5%, except beside narrow peaks and in dips. Those at the Fermi level are averaged over about 0.1 eV, so beside a steep edge they take in its tail.", "The rest of the states lies in shells that aren't named, such as most elements' outer s, or in no orbital, as between the atoms. Most metals' empty p shells aren't projected on, so their neighbours' counts and shares take in part of that weight.", "The d shell of La is wide enough to take in part of the neighbours' states, so its weight in the filled states and at the Fermi level can be too high.", "The f shell of La is empty in the free atom, so its count is mixed in from other states, and its weight in the filled states and at the Fermi level depends much on the projection."], "values": {"filled_shells": {"La 5d": {"electrons_per_atom": 2.4, "centre_eV": -1.16, "lower_mark_eV": -3.7, "upper_mark_eV": -0.2}, "La 4f": {"electrons_per_atom": 0.1, "centre_eV": -0.8, "lower_mark_eV": -3.6, "upper_mark_eV": -0.1}, "Ag 4d": {"electrons_per_atom": 9.7, "centre_eV": -4.97, "lower_mark_eV": -5.1, "upper_mark_eV": -4.8}, "Zn 3d": {"electrons_per_atom": 10.0, "centre_eV": -7.15, "lower_mark_eV": -7.2, "upper_mark_eV": -7.1}}, "states_at_the_fermi_level_per_eV_per_atom": 0.95, "mean_states_per_eV_per_atom_in_ranges_from_the_fermi_level": {"−1.5 to 0 eV": 1.03, "−0.3 to 0 eV": 0.97, "0 to 0.3 eV": 1.26, "0 to 1.5 eV": 1.44}, "shares_at_the_fermi_level_percent": {"La 5d": 71, "La 4f": 9, "Ag 4d": 2, "the rest": 18}, "states_at_the_fermi_level_per_eV_per_atom_of_its_element": {"La 5d": 1.01, "La 4f": 0.12, "Ag 4d": 0.084, "Zn 3d": 0.007}}, "structure": {"cell": {"a": 5.531, "c": 10.362}, "sites": [["La", "2c", 0, 0, 0.3139], ["La", "2d", "1/3", "2/3", 0.1101], ["La", "2d", "1/3", "2/3", 0.4974], ["Ag", "2d", "1/3", "2/3", 0.8017], ["Zn", "1a", 0, 0, 0]], "relaxed_in": "r²SCAN", "starting_structure": "a calculated one from the Alexandria database"}, "ground_state": {"method": "r²SCAN", "program": "our DFT code", "energy_above_hull_meV_per_atom": 59, "magnetic_order": "none"}, "notes_on_the_results": {"notes": ["Within 1.5 eV of the Fermi level the density of states, per eV and atom and averaged over about 0.1 eV, is highest (3.00) at the upper end of that range. Within 1.5 eV of the Fermi level it is lowest (0.60) at the lower end of that range."]}, "run_times": {"this_property": ["Our DFT code, r²SCAN single point with density of states (9 atoms, 256 k-points, 1,372-point k-mesh for the density of states): 29 s on 16 vCPUs (Intel Xeon)."]}}